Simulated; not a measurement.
{"formula": "TaVO4", "space_group": "C2/m", "property": "relaxed structure and formation energy", "method": {"name": "r²SCAN+U (U = 1 eV on V)", "program": "dft", "known_error": "On oxides and halides with a U in our tests, it missed measured formation enthalpies by 0.03 eV per atom and volumes by 1% on average. Its competing phases and elements may have used one too. Put on one zero, their energies agreed within 0.13 meV per atom in nine of ten, but about one magnetic run in fifty ended in another state."}, "notes": ["A learned potential took the relaxation's first steps, and DFT finished it. No distortion of lower symmetry was looked for, except any that an order of spins or orbitals brings, so the crystal may be unstable against one.", "The values with spin–orbit coupling rest on a further run, with no atom moved and the spins started along c. All the others leave it out.", "The hull is built from a list of measured and predicted phases of these elements, in the same method. Most of those were relaxed by a learned potential and then loosely by DFT, which in a few left the potential's cell as it was.", "The energies of the metals with a U, and of O₂, F₂ and Cl₂, each have a shift that is fitted to measured formation enthalpies.", "A label such as O1 counts that element's sites, in the structure's order.", "The formation energy is relative to bcc Ta, V's fitted energy and O₂'s fitted energy.", "Its gap is called direct or indirect in the zone of the magnetic cell, which is twice as large as the crystal's primitive cell and folds its bands.", "In our tests on oxides, the gap in r²SCAN with a U missed measured ones by 0.5 eV on average, and was about as often too wide as too narrow.", "r²SCAN+U can choose the wrong magnetic order, or give one to a crystal that really has none."], "caution": "Some of these results are doubtful; see the notes after them.", "structure": {"cell": {"a": 12.602, "b": 3.835, "c": 6.67, "beta": 107.69}, "sites": [["Ta", "4i", 0.1034, 0, 0.224], ["V", "4i", 0.1994, 0, 0.8089], ["O", "4i", 0.0541, 0, 0.8663], ["O", "4i", 0.1397, 0, 0.5094], ["O", "4i", 0.255, 0, 0.1427], ["O", "4i", 0.3657, 0, 0.7973]], "relaxed_in": "r²SCAN+U (U = 1 eV on V)", "before_relaxation": {"source": "a calculated one from the Alexandria database", "space_group": "C2/m", "cell": {"a": 12.794, "b": 3.881, "c": 6.756, "beta": 107.64}, "sites": [["Ta", "4i", 0.103, 0, 0.2226], ["V", "4i", 0.1992, 0, 0.8081], ["O", "4i", 0.0533, 0, 0.866], ["O", "4i", 0.1389, 0, 0.5068], ["O", "4i", 0.2539, 0, 0.142], ["O", "4i", 0.3658, 0, 0.7968]]}}, "values": {"formation_energy_eV_per_atom": -2.94, "energy_above_hull_meV_per_atom": 19, "band_gap_eV": 1.62, "gap_is_direct": false, "least_direct_gap_eV": 1.66, "density_g_per_cm3": 6.4, "volume_Å3_per_atom": 12.8, "magnetic_order": "antiferromagnetic", "kind_of_order_is_decided_in_this_method": false, "net_moment_μB_per_formula_unit": 0.0, "formation_energy_with_spin_orbit_eV_per_atom": -2.937, "band_gap_with_spin_orbit_eV": 1.62, "dimensions_of_bonding": 3, "is_polar": false, "nearest_neighbours_Å": {"Ta–O": 1.82, "V–O": 1.91}, "neighbours": {"Ta": "6 O at 1.82 to 2.27 Å [TaO₆ octahedron, uneven bonds, angles 73 to 108°]", "V": "6 O at 1.91 to 2.12 Å [VO₆ octahedron, uneven bonds, angles 77 to 102°]", "O1": "2 Ta at 1.89 and 2.27 Å and 1 V at 1.98 Å", "O2": "1 Ta at 1.82 Å and 1 V at 1.91 Å (Ta–O–V 172°)", "O3": "3 V (2 at 2.00 and 1 at 2.12 Å) and 1 Ta at 2.14 Å", "O4": "2 Ta at 1.97 Å and 1 V at 2.12 Å"}, "shortest_distances_of_other_pairs_Å": {"V–V": 3.13, "Ta–V": 3.2, "Ta–Ta": 3.31}, "lowest_mixture_of_other_formulas": [{"formula": "Ta2O5", "space_group": "C2/c", "share_of_atoms": 0.583, "formation_energy_eV_per_atom": -3.196, "structure_is_by_analogy": true}, {"formula": "V2O3", "space_group": "C2/c", "share_of_atoms": 0.417, "formation_energy_eV_per_atom": -2.517, "structure_is_from": "the Materials Project"}], "energy_above_that_mixture_meV_per_atom": -27}, "notes_on_the_results": {"notes": ["The lowest orders lie so close that the rougher and the final runs rank them differently, so the kind of order isn't decided.", "Through its 6 O, Ta shares edges with 1 Ta and 3 V, and corners with 2 Ta (Ta–O–Ta 153°) and 2 V. Through its 6 O, V shares edges with 3 Ta and 2 V, and corners with 2 Ta and 2 V (V–O–V 147°).", "The crystal lies 19 meV per atom above another structure of this formula, one from the Materials Project in space group I4_1md. That structure has a formation energy of −2.959 eV per atom and 11.1 Å³ per atom, and is listed with 12 atoms in its primitive cell. On its own mesh of k-points, that structure's gap is 1.3 eV in r²SCAN+U (a full calculation may find another magnetic order, and a gap that differs by about 1 eV).", "Occupations of the d shells' natural orbitals, out of 1 for each spin, with U = 1 eV on V: V, majority 0.98 × 2, 0.24, 0.22, 0.14 and minority 0.21, 0.20, 0.11, 0.08, 0.07.", "The electrons with a U may settle in several states, and this is the lowest that a search found in this cell."]}, "run_times": {"relaxation_and_ground_state": ["The learned potential PET-OMat, first guess at the structure, which DFT may not use (12 atoms): 12 s on 4 vCPUs (AMD EPYC).", "r²SCAN+U single point, 10 runs: from 6 s (12 atoms, 72 k-points, light settings) to 17 s (12 atoms, 72 k-points, spin-polarised, light settings) on 4 vCPUs (AMD EPYC), summing to 2.0 min.", "r²SCAN+U single point, 14 runs (spin-polarised): from 7 s (24 atoms, 36 k-points, light settings) to 33 s (24 atoms, 144 k-points) on 16 vCPUs (AMD EPYC), summing to 2.7 min.", "r²SCAN+U search for the lowest filling of the orbitals, 2 runs (spin-polarised, light settings): 14 s (24 atoms, 12 k-points) and 22 s (12 atoms, 16 k-points) on 4 vCPUs (AMD EPYC).", "r²SCAN+U relaxation, 2 runs (spin-polarised, 7 steps): 11 s (12 atoms, 72 k-points) and 21 s (24 atoms, 36 k-points) on 16 vCPUs (AMD EPYC).", "r²SCAN+U single point with band energies, 3 runs (24 atoms, spin-polarised): from 15 s (18 k-points, bands at 16 k-points) to 45 s (144 k-points, bands at 101 k-points) on 16 vCPUs (AMD EPYC), summing to 83 s.", "r²SCAN+U+SOC single point with band energies (24 atoms, 18 k-points, bands at 16 k-points): 1.8 min on 16 vCPUs (AMD EPYC).", "Together these used 1.9 vCPU-hours."]}}